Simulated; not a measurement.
{"formula": "Ca8Rh3Pd2", "space_group": "Cmmm", "property": "electric field gradients and quadrupole couplings", "method": {"name": "r²SCAN", "program": "our DFT code", "known_error": "In our tests on 74 crystals, 83 quadrupole couplings of various elements lay typically 10% from the measured ones, and within 25% four times in five, though small ones can be far off."}, "notes": ["The gradients are for atoms at rest. Vzz is the tensor's principal value of largest size. A coupling is the size of eQVzz/h, for the isotope's tabulated quadrupole moment Q (Stone, IAEA, INDC(NDS)-0833, 2021). A site's number counts its element's sites in the structure's order.", "The gradient at Pd is what is left of large parts that cancel. In our repeats of gradients over 0.3 × 10²¹ V/m² that passed our other checks, our DFT code's and VASP's sizes differed by over a quarter at 3 of 36 sites of Pd and 12 of 55 of Pt."], "caution": "Some of these results are doubtful; see the notes after them.", "structure": {"cell": {"a": 9.789, "b": 13.94, "c": 4.894}, "sites": [["Ca", "4i", 0, 0.1192, 0], ["Ca", "4i", 0, 0.38, 0], ["Ca", "8q", 0.2482, 0.3806, 0.5], ["Rh", "2c", 0.5, 0, 0.5], ["Rh", "4g", 0.2556, 0, 0], ["Pd", "4j", 0, 0.2527, 0.5]], "relaxed_in": "r²SCAN", "starting_structure": "a calculated one from the Alexandria database"}, "values": {"sites": {"Ca1": {"Vzz_1e21_V_per_m2": -0.54, "asymmetry": 0.61, "Vzz_axis": "along a", "isotope": "43Ca", "quadrupole_coupling_size_MHz": 0.536, "highest_NQR_line_MHz": 0.11}, "Ca2": {"Vzz_1e21_V_per_m2": -1.61, "asymmetry": 0.75, "Vzz_axis": "along c", "isotope": "43Ca", "quadrupole_coupling_size_MHz": 1.59, "highest_NQR_line_MHz": 0.32}, "Ca3": {"Vzz_1e21_V_per_m2": -1.48, "asymmetry": 0.34, "Vzz_axis": "along its bonds to Pd and Rh", "isotope": "43Ca", "quadrupole_coupling_size_MHz": 1.46, "highest_NQR_line_MHz": 0.309}, "Rh1": {"Vzz_1e21_V_per_m2": null}, "Rh2": {"Vzz_1e21_V_per_m2": 4.46, "asymmetry": 0.04}, "Pd": {"Vzz_1e21_V_per_m2": -4.03, "asymmetry": 0.03, "isotope": "105Pd", "quadrupole_coupling_size_MHz": 64.3, "highest_NQR_line_MHz": 19.3}}}, "ground_state": {"method": "r²SCAN", "program": "our DFT code", "energy_above_hull_meV_per_atom": 75, "magnetic_order": "none"}, "notes_on_the_results": {"notes": ["In 10²¹ V/m², Vzz comes out as +0.48 (asymmetry 0.44) at Rh1. That isn't given as a value, since it changes much with the k-points.", "At Rh2 and Pd, a coarser mesh of k-points may change the gradient by up to a quarter, or by 0.04 × 10²¹ V/m² where it is small."]}, "run_times": {"this_property": ["Our DFT code, r²SCAN single point with electric field gradients, 2 runs (13 atoms): 15 s (250 k-points) and 28 s (600 k-points) on 16 vCPUs (Intel Xeon)."]}}